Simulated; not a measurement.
{"formula": "PbErCuS3", "space_group": "Cmcm", "property": "relaxed structure and formation energy", "method": {"name": "r²SCAN", "program": "Our DFT code, and our DFT code for spin–orbit coupling", "known_error": "On compounds of trivalent lanthanides with 4f in the core in our tests, it missed measured volumes by 1.5% and five formation enthalpies by 0.1 eV per atom on average. Its competing phases and elements may have used any of our builds. Put on one zero, their energies agreed within 0.13 meV per atom in nine of ten, but about one magnetic run in fifty ended in another state."}, "notes": ["The values with spin–orbit coupling rest on a further run, with no atom moved. All the others leave it out. In our tests on four compounds of Pb, formation energies lay 0.12 eV per atom below measured enthalpies on average without the coupling, and 0.03 below with it.", "The hull is built from a list of measured and predicted phases of these elements, in the same method. Most of those were relaxed by a learned potential and then loosely by DFT, which in a few left the potential's cell as it was.", "A label such as S1 counts that element's sites, in the structure's order.", "Er is calculated as trivalent, with its 4f electrons held in the core, so their moment and levels are left out. Its PAW file is pslibrary's, regenerated with an added f projector that was set by agreement with VASP.", "r²SCAN puts Cu's and Ag's filled d levels too high, so such a compound's gap is typically 0.6 to 1.1 eV too narrow, and can close.", "With spin–orbit coupling a gap in r²SCAN is usually too narrow, so it needn't be nearer the real one than the gap without."], "structure": {"cell": {"a": 3.891, "b": 12.992, "c": 10.126}, "sites": [["Pb", "4c", 0, 0.2474, 0.25], ["Er", "4a", 0, 0, 0], ["Cu", "4c", 0, 0.5301, 0.25], ["S", "4c", 0, 0.9249, 0.25], ["S", "8f", 0, 0.364, 0.5669]], "relaxed_in": "r²SCAN", "before_relaxation": {"source": "a calculated one from the Materials Project", "space_group": "Cmc2_1", "cell": {"a": 3.919, "b": 13.082, "c": 10.152}, "sites": [["Pb", "4a", 0, 0.2482, 0], ["Er", "4a", 0, 0.4967, 0.272], ["Cu", "4a", 0, 0.0331, 0.5233], ["S", "4a", 0, 0.1356, 0.3372], ["S", "4a", 0, 0.1378, 0.7088], ["S", "4a", 0, 0.4271, 0.5238]]}}, "values": {"formation_energy_eV_per_atom": -1.307, "energy_above_hull_meV_per_atom": 0, "band_gap_eV": 1.77, "gap_is_direct": false, "least_direct_gap_eV": 1.94, "density_g_per_cm3": 6.93, "volume_Å3_per_atom": 21.33, "magnetic_order_without_4f_moments": "none", "formation_energy_with_spin_orbit_eV_per_atom": -1.261, "band_gap_with_spin_orbit_eV": 1.41, "least_direct_gap_with_spin_orbit_eV": 1.73, "dimensions_of_bonding": 3, "is_polar": false, "nearest_neighbours_Å": {"Cu–S": 2.31, "Er–S": 2.71, "Pb–S": 3.02}, "neighbours": {"Pb": "8 S (2 at 3.02, 4 at 3.05 and 2 at 3.55 Å) and 2 Cu at 3.43 Å [1 more S at 4.19 Å]", "Er": "6 S at 2.71 Å and 4 Cu at 3.22 Å [ErS₆ octahedron]", "Cu": "4 S (2 at 2.31 and 2 at 2.38 Å), 4 Er at 3.22 Å and 2 Pb at 3.43 Å [CuS₄ tetrahedron]", "S1": "2 Cu at 2.38 Å (110° apart), 2 Er at 2.71 Å and 2 Pb at 3.02 Å", "S2": "1 Cu at 2.31 Å, 2 Er at 2.71 Å and 3 Pb (2 at 3.05 and 1 at 3.55 Å)"}, "shortest_distances_of_other_pairs_Å": {"Pb–Pb": 3.89, "Er–Er": 3.89, "Cu–Cu": 3.89}, "lowest_mixture_of_other_formulas": [{"formula": "ErCuS2", "space_group": "Pnma", "share_of_atoms": 0.667, "formation_energy_eV_per_atom": -1.603, "structure_is_from": "the Materials Project"}, {"formula": "PbS", "space_group": "Fm-3m", "share_of_atoms": 0.333, "formation_energy_eV_per_atom": -0.666, "structure_is_from": "the Materials Project"}], "energy_above_that_mixture_meV_per_atom": -16}, "measured": ["Measured on CuErPbS3 (orthorhombic): density 6.9 g/cm³ (calculated from X-ray cell).", "Measured on CuErPbS3 (orthorhombic): density 6.932 g/cm³ (calculated from X-ray cell)."], "notes_on_the_results": {"notes": ["DFT reaches this structure both by itself and after a learned potential has taken the relaxation's first steps. No distortion of lower symmetry was looked for, except any that an order of spins or orbitals brings, so the crystal may be unstable against one.", "The crystal's relaxation began in space group Cmc2_1 with 12 atoms in the primitive cell, and ended within 0.03 Å of the higher symmetry of space group Cmcm.", "Through its 8 S, Pb shares faces with 2 Pb, edges with 4 Pb, 6 Er and 3 Cu, and corners with 4 Er and 4 Cu. Through its 6 S, Er shares edges with 6 Pb, 2 Er and 4 Cu, and corners with 4 Pb and 2 Er (Er–S–Er 138°). Through its 4 S, Cu shares edges with 3 Pb and 4 Er, and corners with 4 Pb and 2 Cu (Cu–S–Cu 110°).", "The formation energy is relative to fcc Pb, hcp Er (with weak ferromagnetic 5d moments in r²SCAN; another order or stacking of that metal may lie slightly lower), fcc Cu and orthorhombic S₈.", "Another structure of this formula, one built by analogy with a form of PbYCuS₃, in space group Pnma, lies 2 meV per atom below the crystal, which counts as a tie, and has nearly the same volume.", "The relaxed crystal is itself among the listed phases, one built by analogy with a form of PbHoCuS₃.", "Formation energies here have false steps from one lanthanide to the next. The energy above the hull mostly cancels these steps. These calculations overstate the lanthanides' contraction. In our r²SCAN tests against measured cells, insulators' volumes were typically 2% too large with Pr or Nd and 1 to 2% too small with Dy to Tm, against 0.5% too large with Y, La or Lu.", "No moments survive from a start with parallel spins.", "The band gap is indirect, from Γ to a point near k = (0.37, 1, 0). The least direct gap lies at the zone-boundary point k = (0, 1, 0). Here k is in the reciprocal axes of the conventional cell.", "The earlier builds can't add it with PAW files that hold 4f electrons in the core. The two runs' gaps are 1.40 eV with the coupling and 1.76 eV without it, and the gap that is given adds that change to the ground state's own."]}, "run_times": {"relaxation_and_ground_state": ["The learned potential PET-OMat, first guess at the structure, which DFT may not use (12 atoms): 12 s on 4 vCPUs (AMD EPYC).", "Our DFT code, r²SCAN single point, 2 runs (12 atoms, 48 k-points, spin-polarised): 22 to 24 s each on 4 vCPUs (Intel Xeon).", "Our DFT code, r²SCAN relaxation, 3 runs (12 atoms): from 18 s (24 k-points, 4 steps) to 42 s (48 k-points, 7 steps) on 4 vCPUs (Intel Xeon), summing to 82 s.", "Our DFT code, r²SCAN relaxation (12 atoms, 180 k-points, 2 steps): 14 s on 16 vCPUs (Intel Xeon).", "Our DFT code, r²SCAN single point with band energies, 5 runs (12 atoms, 48 k-points): from 20 s (bands at 25 k-points) to 39 s (bands at 26 k-points) on 4 vCPUs (Intel Xeon), summing to 2.3 min.", "Our DFT code, r²SCAN single point with band energies (12 atoms, 24 k-points, bands at 10 k-points): 22 s on 4 vCPUs (Intel Xeon).", "Our DFT code, r²SCAN+SOC single point with band energies (12 atoms, 24 k-points, bands at 10 k-points, with a search for the band edges over many further k-points): 5.2 min on 4 vCPUs (Intel Xeon).", "Together these used 45 vCPU-minutes."]}}